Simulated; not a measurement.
{"formula": "NiCoTe2", "space_group": "P-4m2", "property": "magnetocrystalline anisotropy and orbital moments", "method": {"name": "r²SCAN with spin–orbit coupling, in the projected form, by second variation, summed by tetrahedra", "program": "dft", "known_error": "On 20 ferromagnetic metals in our tests, given their measured structures and orders, it had the measured easy direction for 16 and the anisotropy constant within a factor of two for 10, but another order can reverse its sign. r²SCAN has no unique form for spins that can tilt. On 60 random magnets with small cells, in the DFT code but with smearing, older PAW data and coarser k-meshes, the spin–orbit part in its multicollinear form, which we trust less, differed from the projected form's by a median of 21%, and had the other sign for 6. In the projected form, second variation came within 10% of self-consistent runs for 56 of the 58 of those that had both."}, "notes": ["In the calculated order, spins are opposed in all of the Co–Co pairs at 3.78 Å and in none at 5.35 Å. The real crystal's pattern can be another.", "The anisotropy is for 0 K, and includes the dipolar energy. We haven't tested the orbital moments against measurements.", "The remaining notes are on the crystal's structure and ground state.", "r²SCAN+rVV10 can give a metal moments that are too large, or that the real one lacks, and can choose the wrong order.", "r²SCAN puts the magnetic metals Cr, Fe and Co too low in energy beside many of their compounds, so this crystal's energy above the hull may be too high."], "caution": "Some of these results are doubtful; see the notes after them.", "structure": {"cell": {"a": 3.78, "c": 6}, "sites": [["Ni", "1a", 0, 0, 0], ["Co", "1b", 0.5, 0.5, 0], ["Te", "2g", 0, 0.5, 0.2716]], "relaxed_in": "r²SCAN+rVV10", "starting_structure": "a calculated one from the Alexandria database"}, "values": {"anisotropy_constant_MJ_per_m3": 0.17, "anisotropy_energy_meV_per_magnetic_atom": 0.091, "easy_axis": "c", "direction_is_clear_of_the_k_point_error": true, "orbital_moments_μB": {"spins along c": {"Co": 0.123}, "spins along [110]": {"Co": 0.12}}}, "ground_state": {"method": "r²SCAN+rVV10", "program": "dft", "energy_above_hull_meV_per_atom": 107, "magnetic_order": "antiferromagnetic"}, "notes_on_the_results": {"notes": ["Spin–orbit coupling is added to the collinear state by second variation. In r²SCAN the spin moments within atomic spheres are Co ±1.64 μB.", "The easy axis is c. Spins at right angles to it, along [110], cost 0.091 meV per magnetic atom more, so K = 0.170 MJ/m³, to within about 0.033 from the k-points and how they are summed.", "In meV per magnetic atom, the energy along [110] less that along c is made of +0.074 from spin–orbit coupling in second variation with smearing, +0.013 from removing the smearing and +0.004 from the dipolar fields between the atoms (without a sample's shape). Half the change in each element's spin–orbit energy is Ni −0.141, Co −0.161, Te +0.376. That splits what two elements cause together equally between them, and would add up to the first part if second order were exact.", "Orbital moments are means over a site's atoms, projected on orthogonalised (Löwdin) atomic orbitals, in second variation, and positive where parallel to the atom's spin.", "The elements' parts nearly cancel, so second variation may be far off a self-consistent result.", "The dipolar part is summed over the spin density of the run without spin–orbit coupling. It leaves out each atom's field on itself, taking an atom to be all the points that lie nearest to it. With touching spheres as the atoms, it would be +0.003 meV per magnetic atom, in place of +0.004.", "In its projected form, r²SCAN sees the spin density only along the direction that is being tested, so a tilt of the spins away from that direction has no exchange field.", "The finest k-mesh has 6,561 points. The directions' energies are summed on it by tetrahedra, which have no smearing but converge more slowly with the k-mesh. The density, the spin and orbital moments and the elements' shares have a Gaussian smearing of 0.1 eV. The PAW data and the cutoff, of 561 eV, are the defaults of the DFT code."]}, "run_times": {"this_property": ["r²SCAN single point (8 atoms, 243 k-points, spin-polarised): 32 s on 4 vCPUs (Intel Xeon).", "NumPy and SciPy, dipolar sum over the spin density: 5 s on 4 vCPUs (Intel Xeon).", "r²SCAN single point with force-theorem magnetic anisotropy, continued from the converged state, 2 runs (8 atoms, 243 k-points, spin-polarised): 4.0 min (1,944-point k-mesh for the non-self-consistent bands) and 10 min (6,561-point k-mesh for the non-self-consistent bands) on 4 vCPUs (Intel Xeon).", "Together these used 59 vCPU-minutes."]}}